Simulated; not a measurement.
{"step": "Ir(acac)(CO)2* → Ir(CH3C(O)CHC(CH2)O)(CO)2* + H*", "abbreviations": {"acac": "acetylacetonate, C5H7O2"}, "face": "IrSi(011)", "about": "Part of a network of reactions for the thermal atomic layer deposition of IrSi on itself. The slab was cut from the crystal at rev-vdW-DF2's lattice (a = 5.556, b = 3.295, c = 6.265 Å), and is 7.4 Å thick, with its lowest 50% of atoms held and Si outermost. In rev-vdW-DF2 it had the lowest surface energy, by only 1 to 3%, of 38 endings of 9 low-index faces that aren't polar, each in its smallest cell, at chemical potentials midway between those of the film's equilibria with its two neighbouring solids. In rev-vdW-DF2's tests of this slab with Cl, CO and an adatom, a finer k-mesh than the energies' moved an energy of adsorption by up to 0.03 eV (1.6%), and more held layers by 0.07 eV (4.1%), where the percentages are of those energies' mean size.", "method": "Plane-wave PAW DFT in our DFT code. rev-vdW-DF2 made the structures and vibrations, from starts that learned potentials proposed, and r²SCAN+rVV10, optB88-vdW and RPBE are single points on those structures. optB88-vdW is close kin to rev-vdW-DF2, so their agreement shows little, and RPBE has no dispersion, so it binds large fragments too weakly. A star marks what is adsorbed. Each fragment is alone in its cell on a clean face, where a film that grows is crowded and rough. Energies are electronic, with no zero-point energy unless they say so. The slab is Ir48Si48, with its lowest 48 atoms held, in a cell of 1.57 nm² by 25 Å, with a dipole correction. Its k-mesh is 2×2 shifted for structures and 2×2 shifted for energies, which are extrapolated from a Gaussian smearing of 0.2 eV. Each energy had a search for lower electronic states. rev-vdW-DF2's also tested for a magnet, and the other methods have spin only where it found one. Wavenumbers are with the slab held still, so by the reduced mass the stretch of a bond to one of its atoms is too low, by up to about half where that atom is much the lighter. Reactants and products are each at their lowest found, and apart, from runs that aren't among those timed here. For a metal complex that any cycle doses, a whole silane, H2, O2, O3 and N2O, that is only among the forms in which it lands from the gas. Free molecules and solids were relaxed in rev-vdW-DF2 too, in cells and meshes of their own, and each method has one cutoff for them and the slab. Atoms count as bonded within 1.22 times the sum of their covalent radii plus 0.1 Å, and hollows of different stacking aren't told apart.", "search": "The learned potential PET-MAD began 18 scans and 40 guesses with the bonds half made, and refined the lowest, which it also tried at 24 other places. Another learned potential climbed from 32 copies of the lowest tops. DFT tried 4 of the lowest paths, and a lower one may exist. Moves between sites and conformers are taken to be faster than the step. One calculator jumped between all these structures, which is the likely cause of any warning on its trajectory's energy.", "known_errors": ["Against 15 barriers of small molecules on Ru, Rh, Ir and NiAl, derived from measurements (three are those of functionals that match molecular beams, one of them RPBE), the mean absolute error was 0.41 eV (46% of the mean size) in rev-vdW-DF2, 0.50 (55%) in r²SCAN+rVV10, 0.35 (39%) in optB88-vdW and 0.16 (18%) in RPBE. On average rev-vdW-DF2 put the 7 from the gas 0.56 eV (77%) too low, the 5 splittings on the surface 0.29 eV (31%) too low and the 3 recombinations 0.28 eV (22%) too high. In rev-vdW-DF2, 29 differences between them of over 0.2 eV (0.87 on average) were 58% off, and 86% had the right sign. So rev-vdW-DF2 missed our pass mark (0.2 eV and 25%, with differences under 50% off and 85% right in sign). RPBE met it. Trends between faces are barely tested. No measured case had a halogen, a precursor or a large ligand, or was on Mo or a silicide.", "In all 26 whole reactions that were checked against tabulated enthalpies (of metal halides, carbonyls and RuO₄), all four methods put the way from the gaseous precursor to the film too far uphill, by a mean 1.6 to 1.9 eV a molecule (47% to 57% of the mean size). Their spread doesn't show this error, and how it's shared among the steps is unknown.", "A random 162 steps were searched again on PET-MAD alone, about three times as hard and from another seed. In rev-vdW-DF2 its top was over 0.1 eV lower (about 14% of a typical barrier) in 24, and that much higher in 11. Only 10 of the lower ones were converged saddles that lead to the products, and those were at most 0.5 eV lower.", "As a test of the program alone, VASP made r²SCAN+rVV10 single points on the same structures for 1099 steps of smaller fragments without spin. Its barriers differed from our DFT code's by a mean 0.004 eV (0.6% of their mean size), and by at most 0.03."], "outcome": "The top is a saddle that was converged on DFT's forces, with a negative curvature along its mode. DFT relaxations from its two sides gave the structures before and after it. Those could stop at 0.05 eV/Å, so either may be a shelf and no true minimum.", "top_above_the_reactants_eV": {"rev-vdW-DF2": 0.45, "r²SCAN+rVV10": 0.35, "optB88-vdW": 0.45, "RPBE": 0.62, "range": "0.27 eV, 58% of their mean size (0.10 eV without RPBE)"}, "top_above_the_free_molecule_eV": {"rev-vdW-DF2": -2.32, "r²SCAN+rVV10": -3.0, "optB88-vdW": -2.19, "RPBE": -0.06, "range": "2.94 eV, 155% of their mean size (0.81 eV without RPBE)", "signs": "agree"}, "reaction_energy_eV": {"rev-vdW-DF2": -0.28, "r²SCAN+rVV10": -0.5, "optB88-vdW": -0.24, "RPBE": -0.41, "range": "0.26 eV, 73% of their mean size (0.26 eV without RPBE)", "signs": "agree"}, "rates": {"about": "By transition-state theory, at kT/h over the highest in free energy of the top and the two sides, with no tunnelling, diffusion or count of equivalent paths. Where two fragments meet, a constant is per site, and is to be multiplied by both coverages. The adsorbate's atoms vibrate harmonically on a rigid slab, with imaginary modes and those under 50 cm⁻¹ raised to that, which understates the entropy of what is loosely bound.", "°C": [200, 300, 400], "forward": {"rev-vdW-DF2_zero_point_change_to_the_top_eV": -0.14, "rev-vdW-DF2_prefactor_over_the_top_at_300_°C_per_s": "6.2e+11", "log10_rate_constant_per_s": {"rev-vdW-DF2": [8.5, 9.1, 9.5], "r²SCAN+rVV10": [9.6, 10.0, 10.2], "optB88-vdW": [8.5, 9.0, 9.5], "RPBE": [6.7, 7.5, 8.2], "range": [2.9, 2.5, 2.0], "range_without_RPBE": [1.1, 1.0, 0.7]}}, "backward": {"rev-vdW-DF2_zero_point_change_to_the_top_eV": -0.04, "rev-vdW-DF2_prefactor_over_the_top_at_300_°C_per_s": "6.1e+11", "log10_rate_constant_per_s": {"rev-vdW-DF2": [4.5, 5.7, 6.6], "r²SCAN+rVV10": [3.2, 4.7, 5.7], "optB88-vdW": [4.9, 6.0, 6.9], "RPBE": [1.2, 3.0, 4.3], "range": [3.7, 3.0, 2.6], "range_without_RPBE": [1.7, 1.3, 1.2]}}, "from_the_gas": {"about": "Of an ideal gas that is trapped at every collision, and then either leaves or takes this step, on 15 sites a nm².", "collisions_per_site_and_s_at_10_Pa": [4300.0, 3900.0, 3600.0], "log10_chance_per_collision": {"rev-vdW-DF2": [0.0, 0.0, 0.0], "r²SCAN+rVV10": [0.0, 0.0, 0.0], "optB88-vdW": [0.0, 0.0, 0.0], "RPBE": [-5.4, -5.7, -5.9], "range": [5.4, 5.7, 5.9], "range_without_RPBE": [0.0, 0.0, 0.0]}}}, "in_rev-vdW-DF2": {"apart": {"Ir(acac)(CO)2*": "Ir to 2 Ir and 1 Si; O to 1 Si (×2); C to 1 Ir and 1 Si", "Ir(CH3C(O)CHC(CH2)O)(CO)2*": "Ir to 2 Ir and 2 Si; C to 1 Ir; O to 1 Si (×2)", "H*": "H to 1 Ir"}, "along_the_path": {"before": {"eV_against_the_top_on_the_structures_mesh": -0.34, "parting_C11–H13_Å": 1.11, "bonded": "Ir to 2 Ir and 1 Si; O to 1 Si (×3); C to 1 Ir and 1 Si"}, "top": {"eV_against_the_top_on_the_structures_mesh": 0.0, "parting_C11–H13_Å": 1.53, "bonded": "Ir to 2 Ir and 1 Si; O to 1 Si (×3); H to 1 Ir; C to 1 Ir and 1 Si"}, "after": {"eV_against_the_top_on_the_structures_mesh": -0.32, "parting_C11–H13_Å": 2.87, "bonded": "Ir to 2 Ir and 1 Si; O to 1 Si (×3); H to 1 Ir; C to 1 Ir and 1 Si"}}, "at_the_top": {"bonds_to_the_slab_Å": {"Ir1–Ir(s)": [2.8, 2.97], "Ir1–Si(s)": [2.84], "O7–Si(s)": [1.71], "H13–Ir(s)": [1.78], "O15–Si(s)": [1.77], "C18–Ir(s)": [2.02], "C18–Si(s)": [2.3], "O19–Si(s)": [1.78]}, "own_bonds_Å": {"C2–C6": 1.49, "C6–O7": 1.35, "C6–C8": 1.37, "C8–C10": 1.43, "C10–C11": 1.39, "Ir1–O15": 2.24, "C10–O15": 1.38, "Ir1–C16": 1.85, "C16–O17": 1.16, "Ir1–C18": 1.85, "C18–O19": 1.3}, "bader_charge_e": -1.86, "bader_charges_e": {"Ir1": 0.47, "C2": 0.03, "C6": 0.59, "O7": -1.36, "C8": -0.01, "C10": 0.51, "C11": -0.06, "O15": -1.32, "C16": 0.94, "O17": -1.1, "C18": 0.46, "O19": -1.29}, "work_function_eV": {"clean": 4.95, "with_it": 4.81}, "d_band_centre_of_the_bonded_atoms_when_clean_eV": -2.1, "largest_move_of_a_slab_atom_Å": 0.23, "wavenumbers_cm-1": "733i 30 51 62 66 86 102 111 119 151 184 188 203 215 308 334 373 420 424 446 469 484 506 511 522 552 567 628 633 680 794 812 845 897 935 982 1005 1007 1027 1094 1157 1283 1310 1313 1352 1363 1405 1423 1490 1570 1993 2894 2971 3045 3046 3085 3136", "structure_Å": "Ir1 0.00 0.00 1.70; C2 5.10 -0.42 3.07; H3 5.57 -1.20 3.69; H4 5.76 -0.17 2.22; H5 4.99 0.51 3.66; C6 3.77 -0.84 2.54; O7 3.15 0.11 1.81; C8 3.25 -2.09 2.78; H9 3.90 -2.75 3.37; C10 2.01 -2.70 2.42; C11 1.80 -4.08 2.48; H12 2.57 -4.71 2.91; H13 1.77 -4.39 0.98; H14 0.77 -4.42 2.58; O15 0.99 -2.00 1.82; C16 -0.41 0.10 3.51; O17 -0.66 0.20 4.63; C18 -0.94 1.52 1.23; O19 -1.13 2.73 1.67; Ir(s) 0.91 -0.06 -0.95; Ir(s) -1.68 0.95 -0.56; Si(s) 0.69 -2.23 0.09; Si(s) 3.12 0.29 0.12; Ir(s) 1.32 -4.47 -0.73; Si(s) -1.54 3.41 0.07"}}, "doubts": ["Some of these results are doubtful; see the notes after them."], "notes_on_the_results": {"doubts": ["Ir(CH3C(O)CHC(CH2)O)(CO)2* is 0.51 eV higher in rev-vdW-DF2 in the lowest pose found with no bond past the usual limit."]}, "run_times": ["a search for a fragment's poses with the learned potential PET-MAD (115 atoms): 2,144 s on 16 vCPUs (AMD EPYC).", "a search for a step's saddles with the learned potential PET-MAD (115 atoms): 1,527 s on 16 vCPUs (Intel Xeon).", "rev-vdW-DF2 search for a saddle and its ends in our DFT code, with the learned potential PET-MAD choosing the steps, 2 runs (115 atoms): 989 to 1,016 s each on 16 vCPUs (AMD EPYC).", "rev-vdW-DF2 relaxation of a slab in our DFT code (96 atoms): 55 s on 16 vCPUs (AMD EPYC).", "rev-vdW-DF2 single point on a slab in our DFT code, with a search for lower electronic states, 3 runs (96 to 115 atoms): 29 to 501 s each on 16 vCPUs (AMD EPYC).", "r²SCAN+rVV10 single point on a slab in our DFT code, with a search for lower electronic states, 2 runs (96 to 115 atoms): 116 to 299 s each on 16 vCPUs (AMD EPYC).", "optB88-vdW single point on a slab in our DFT code, with a search for lower electronic states, 2 runs (96 to 115 atoms): 31 to 59 s each on 16 vCPUs (AMD EPYC).", "RPBE single point on a slab in our DFT code, with a search for lower electronic states, 2 runs (96 to 115 atoms): 21 to 35 s each on 16 vCPUs (AMD EPYC).", "searches for saddles and their ends with a learned potential, and not DFT (115 atoms): 10 s on one shared H100.", "rev-vdW-DF2 force constants of an adsorbate by finite differences in our DFT code, 4 runs (115 atoms): 621 to 3,789 s each on 16 vCPUs (AMD EPYC, Intel Xeon)."]}